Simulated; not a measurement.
{"formula": "CsLiCoBr4", "space_group": "P2_1/m", "property": "band gap", "method": {"name": "HSE06, without phonons or spin–orbit coupling", "program": "dft", "known_error": "In our tests on 44 magnetic insulators of 3d metals, HSE06 missed the measured gap, mostly an edge of absorption, by 0.7 eV on average, and was usually too wide."}, "notes": ["Whether the gap is direct is judged in the zone of the magnetic cell, which is twice as large as the crystal's primitive cell and folds its bands.", "Excitations within a partly filled d shell can absorb light far below this gap.", "The remaining notes are on the crystal's structure and ground state.", "r²SCAN+U+rVV10 can choose the wrong magnetic order, or give one to a crystal that really has none."], "values": {"band_gap_eV": 3.7, "gap_type": "indirect, but nearly direct", "least_direct_gap_eV": 3.71, "sizes_of_the_largest_moments_within_atomic_spheres_μB": {"Co": 2.6}}, "structure": {"cell": {"a": 6.184, "b": 7.445, "c": 9.725, "beta": 106.35}, "sites": [["Cs", "2e", 0.2255, 0.25, 0.396], ["Li", "2e", 0.6224, 0.25, 1.0004], ["Co", "2e", 0.1279, 0.25, 0.8005], ["Br", "2e", 0.0331, 0.25, 1.0216], ["Br", "2e", 0.8105, 0.25, 0.5921], ["Br", "4f", 0.3811, 0.0015, 0.7963]], "relaxed_in": "r²SCAN+U+rVV10 (U = 2.3 eV on Co)", "starting_structure": "a calculated one from the Alexandria database"}, "ground_state": {"method": "r²SCAN+U+rVV10", "program": "dft", "energy_above_hull_meV_per_atom": 43, "band_gap_eV": 2.74, "magnetic_order": "antiferromagnetic"}, "run_times": {"this_property": ["HSE06 single point with band energies (28 atoms, 8 k-points, bands at 5 k-points, spin-polarised): 78 s on 32 vCPUs (Intel Xeon)."]}}